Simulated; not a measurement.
{"formula": "CsCdInCl6", "space_group": "P312", "property": "refractive index and optical absorption", "method": {"name": "r²SCAN+rVV10 by independent particles, moved to HSE06's gap, without excitons, local fields, phonons or spin–orbit coupling", "program": "dft", "known_error": "In our tests on 54 crystals with direct gaps over 1.2 eV, it missed the refractive index measured below the gap by 3% on average, while Abbe numbers were about a quarter too high, and absorption near the edge was often only half the measured."}, "notes": ["The onsets rest on HSE06's gap, which is too narrow in such halides, and leave out excitons, which lower a real edge and so take back part of that error. In our tests on five, that gap lay from 1.5 eV under the measured edge of absorption to 0.3 above it.", "The remaining notes are on the crystal's structure and ground state.", "The gap of a halide in r²SCAN+rVV10 is typically 25 to 35% too narrow, by our tests."], "structure": {"cell": {"a": 6.661, "c": 7.74}, "sites": [["Cs", "1a", 0, 0, 0], ["Cd", "1d", "1/3", "2/3", 0.5], ["In", "1f", "2/3", "1/3", 0.5], ["Cl", "6l", 0.373, 0.0111, 0.6903]], "relaxed_in": "r²SCAN+rVV10", "starting_structure": "a calculated one from the Alexandria database"}, "values": {"refractive_index_at_long_wavelengths": 1.67, "electronic_permittivity": 2.8, "refractive_index_at_589_nm": 1.7, "birefringence_at_long_wavelengths": 0.004, "birefringence_at_589_nm": 0.005, "abbe_number": 39, "onset_of_direct_absorption_at_1_per_μm_eV": 5.4, "onset_above_band_gap_eV": 0.3, "onset_of_direct_absorption_at_10_per_μm_eV": 5.78, "direct_absorption_at_589_nm_per_μm": 0, "efficiency_of_an_ideal_solar_cell_0.5_μm_thick_by_direct_absorption_percent": 0.0}, "ground_state": {"method": "r²SCAN+rVV10", "program": "dft", "energy_above_hull_meV_per_atom": 31, "magnetic_order": "none"}, "notes_on_the_results": {"notes": ["Every transition is moved up by 0.80 eV, which makes the least direct gap 5.11 eV, as in HSE06. That is also its band gap, to within 0.02 eV.", "The transition across r²SCAN+rVV10's least direct gap, at Γ, is weak: its Kane energy 2|p|²/m is 0.14 eV, as a mean over polarisations (0.21 across c and 0.00 along c). That is summed over the 2 transitions within about 0.03 eV of the lowest. The first transition at that point whose mean Kane energy is 1 eV or more lies 0.30 eV higher.", "Some polarisation reaches 1 per μm at 5.38 eV, and at 5.58 eV all of them do, a spread of 0.20 eV. By axis, it is first reached at 5.38 eV across c and 5.58 eV along c.", "Up to 12 eV, the mean ε₂, smoothed by 0.1 eV, has peaks of 1.2 at 6.0 eV, 1.8 at 7.0 eV, 3.8 at 7.7 eV and 3.7 at 8.9 eV."]}, "run_times": {"this_property": ["HSE06 single point with band energies (9 atoms, 3×3×3 k-mesh, bands at 4 k-points): 14 s on 16 vCPUs (AMD EPYC).", "r²SCAN+rVV10 single point with independent-particle optics (9 atoms, 81 k-points, 94 bands, k·p interpolation between the k-points): 32 s on 4 vCPUs (AMD EPYC).", "r²SCAN+rVV10 single point with independent-particle optics (9 atoms, 81 k-points, 1 k-point for the optics, 25 empty bands): 30 s on 4 vCPUs (Intel Xeon).", "Together these used 7.9 vCPU-minutes."]}}